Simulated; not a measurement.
{"formula": "HfVSn4", "space_group": "I4/mcm", "property": "plasma frequency and Fermi velocity", "method": {"name": "r²SCAN", "program": "The DFT code and BoltzTraP2 26.3.1", "known_error": "In our tests on 28 metals, its plasma frequencies missed the measured ones by 13% in the median and were mostly too high, most of all in the magnets Fe and FeSn, at 1.7 and 2.6 times the measured."}, "notes": ["BoltzTraP2 interpolated the bands from 187 irreducible k-points. The sums over the Fermi surface are at 300 K, without spin–orbit coupling. The plasma frequency is Drude's, unscreened. All electrons are taken to have one mean free path λ, which isn't calculated. Correlations that make electrons heavier are left out.", "These are the figures of the magnetic order that is given, and can change much with that order.", "The remaining notes are on the crystal's structure and ground state.", "r²SCAN puts grey tin, the reference for Sn, about 0.1 eV per atom too far below white tin, the metal (against the real difference in Mehl et al., arXiv:2010.07168). So a metal's formation energy can be about 0.1 eV too high for each Sn atom, as our fit to measured intermetallics also finds, with a wide scatter. That changes its energy above the hull only where elemental Sn is a competing phase.", "r²SCAN can give a metal moments that are too large, or that the real one lacks, and can choose the wrong order."], "values": {"plasma_frequency_eV": 3.25, "rms_fermi_velocity_1e5_m_per_s": 4.64, "resistivity_times_mean_free_path_1e-16_ohm_m2": 23.3, "lowest_plasma_frequency_eV": 3.14, "highest_plasma_frequency_eV": 3.45, "resistivity_times_mean_free_path_along_best_axis_1e-16_ohm_m2": 20.5, "resistivity_times_mean_free_path_along_worst_axis_1e-16_ohm_m2": 25.0, "spin_polarisation_of_current_percent": -35}, "structure": {"cell": {"a": 6.864, "c": 11.528}, "sites": [["Hf", "4c", 0, 0, 0], ["V", "4a", 0, 0, 0.25], ["Sn", "16l", 0.1575, 0.6575, 0.1372]], "relaxed_in": "r²SCAN", "starting_structure": "a calculated one from the Alexandria database"}, "ground_state": {"method": "r²SCAN", "program": "dft", "energy_above_hull_meV_per_atom": 105, "magnetic_order": "ferromagnetic"}, "notes_on_the_results": {"notes": ["The plasma frequency is 3.14 eV in the ab plane and 3.45 along c, with a root mean square of 3.25.", "The resistivity times λ is 25.0 × 10⁻¹⁶ Ω m² in the ab plane and 20.5 along c, with a harmonic mean of 23.3.", "The mean plasma frequency is 1.85 eV for the majority spin and 2.67 eV for the minority spin, which add in squares. In these sums the two spins have 0.08 and 0.35 states per eV and atom, with root-mean-square velocities of 6.24 and 4.21 × 10⁵ m/s. With one relaxation time, the current's spin polarisation is 35%, in favour of the minority spin."]}, "run_times": {"this_property": ["r²SCAN single point with band energies, 5 runs (12 atoms, 400 k-points, spin-polarised): from 22 s (bands at 34 k-points) to 2.0 min (bands at 320 k-points) on 16 vCPUs (Intel Xeon), summing to 5.4 min.", "BoltzTraP2, band interpolation and Boltzmann transport, 3 runs (12 atoms, 16 bands): from 5 s (34 irreducible k-points) to 7 s (187 irreducible k-points) on 4 vCPUs (Intel Xeon), summing to 18 s.", "Together these used 88 vCPU-minutes."]}}